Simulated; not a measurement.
{"formula": "BP", "space_group": "F-43m", "property": "point defect", "of": {"defect": "Al on B's site"}, "method": {"name": "HSE06 supercell at one k-point, with the atoms relaxed from where r²SCAN left them after a search in PBEsol, and corrected for its size, with r²SCAN's changes of energy in a larger supercell of 128 atoms", "program": "VASP 6.6.1, with our DFT code for the band gap and the permittivities, and pydefect 0.10.1 for the correction", "known_error": "This sort of defect wasn't checked systematically, but donors' levels deeper than 0.1 eV were 0.3 eV from measured ones on average, and anion vacancies' 0.5 eV; those tests had no larger supercell and no relaxation in the hybrid."}, "notes": ["An electron that might trap itself beside it wasn't sought. Only the nearest neighbours are listed, so longer bonds may be left out.", "The remaining notes are on the crystal's structure and ground state.", "The gap in r²SCAN is typically 20 to 30% too narrow, by our tests."], "structure": {"cell": {"a": 4.537}, "sites": [["B", "4a", 0, 0, 0], ["P", "4c", 0.25, 0.25, 0.25]], "relaxed_in": "r²SCAN", "starting_structure": "a measured one from the Crystallography Open Database"}, "values": {"host_band_gap_eV": 1.96, "stable_charges": [0], "transition_levels": []}, "ground_state": {"method": "r²SCAN", "program": "our DFT code", "energy_above_hull_meV_per_atom": 0, "magnetic_order": "none"}, "notes_on_the_results": {"notes": ["Charges from +2 to −2 were calculated, in a supercell of 54 atoms whose images lie 9.6 Å apart. There, at one mean-value k-point, away from Γ, VASP relaxed 13 defect structures with PBEsol, and then, with r²SCAN, the best at each charge that the defect held. A relaxation stops, often at its first step in the second functional, once it is predicted to gain under 4 meV more in the first or 8 meV in the second, and that gain is counted. One that runs out of steps may have up to 50 meV left. The size correction (after Kumagai and Oba) uses a static permittivity of 8.8.", "VASP then relaxed the perfect cell and one of the defect's structures in HSE06, on the same lattice. The perfect cell's atoms hardly moved. The valence-band top is the perfect cell's highest level, moved by r²SCAN's step from its k-point to the true top, and the gap of 2.0 eV is HSE06's by our DFT code.", "With r²SCAN, VASP also relaxed the states that are stable or nearly so in a larger supercell, of 128 atoms whose images lie 12.8 Å apart, and corrected them likewise. That changed their energies by −0.23 eV at 0. HSE06 wasn't run in that cell, and its energies at those charges are given the same changes.", "The defect is neutral at every Fermi level, with no level found in the gap. No positive state was found to be stable in the gap. No negative state was found to be stable in the gap.", "Counting from the valence-band top, the study from r²SCAN's energies, in the same gap, has no level in the gap.", "At a charge of 0, it has 4 P at 2.19 Å, where B had 4 P at 1.96 Å.", "The defect's own relaxation in HSE06 gained 0.02 eV at 0."]}, "run_times": {"this_property": ["Our DFT code, r²SCAN single point (2 atoms, 7×7×7 k-mesh): 2 s on 4 vCPUs (AMD EPYC).", "Our DFT code, HSE06 single point with band energies (2 atoms, 9×9×9 k-mesh, bands at 3 k-points): 10 s on 16 vCPUs (AMD EPYC).", "Our DFT code, r²SCAN single point with band energies (2 atoms, 9×9×9 k-mesh, bands at 4 k-points): 2 s on 4 vCPUs (AMD EPYC).", "Our DFT code, r²SCAN DFPT Γ-point phonons, permittivity and Born charges with their ground state (2 atoms, 7×7×7 k-mesh, 7×7×7 k-mesh for the density and further k-points of its own for the field's response): 4 s on 4 vCPUs (AMD EPYC).", "pydefect, finite-size charge corrections, 12 runs: 2 to 3 s each on 4 vCPUs (AMD EPYC), summing to 25 s.", "Its runs, timed or not, include those on the perfect crystal, and the semilocal search for the defect's structures."]}}